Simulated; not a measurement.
{"formula": "K3Au3Bi2", "space_group": "R-3m", "property": "Mössbauer parameters", "of": {"nucleus": "197Au"}, "method": {"name": "r²SCAN+rVV10", "program": "dft", "known_error": "Those of linear gold(I) were 11 to 38% too small, and those of square-planar gold(III) up to 1.9 mm/s off, most of all where the measured one is near zero."}, "notes": ["Spin–orbit coupling is left out, which can move the gradients at and beside Au and Bi. In our tests it moved some heavy elements' by next to nothing, and Bi's in Bi₂Se₃ by over half.", "The remaining notes are on the crystal's structure and ground state.", "The ground state's two gaps alone don't show whether spin–orbit coupling has inverted the bands.", "Without spin–orbit coupling, the gap in r²SCAN+rVV10 of a compound of Pb, Bi or Po can be far wider than the real one, as it is in PbTe and Bi₂Te₃.", "With spin–orbit coupling a gap in r²SCAN+rVV10 is usually too narrow, unless the bands are inverted, so it needn't be nearer the real one than the gap without."], "structure": {"cell": {"a": 6.153, "c": 21.991}, "sites": [["K", "3a", 0, 0, 0], ["K", "6c", 0, 0, 0.4231], ["Au", "9d", 0.5, 0, 0.5], ["Bi", "6c", 0, 0, 0.2637]], "relaxed_in": "r²SCAN+rVV10", "starting_structure": "a calculated one, made by putting other elements into a structure from the Materials Project or the Crystallography Open Database and relaxing it with the learned potential PET-OMat"}, "values": {"sites": {"Au": {"isomer_shift_mm_per_s": null, "quadrupole_splitting_mm_per_s": -3.58, "Vzz_1e21_V_per_m2": -33.0, "asymmetry": 0.36, "Vzz_axis": "towards a neighbouring Bi"}}}, "ground_state": {"method": "r²SCAN+rVV10", "program": "dft", "energy_above_hull_meV_per_atom": 0, "magnetic_order": "none"}, "notes_on_the_results": {"notes": ["The parameters are for atoms at rest. Velocities are for the γ ray of 77.3 keV. The splitting has the sign of eQVzz, for the ground level's tabulated quadrupole moment Q of +547 mb (Stone, IAEA, INDC(NDS)-0833, 2021).", "At Au the isomer shift comes out as +2.19 mm/s.", "By Löwdin's projections in the DFT code, Au's d orbitals hold 9.80 electrons, and dxy + dx²−y² − (dxz + dyz)/2 − dz² is +0.11, with z along the axis of Vzz. These counts move charge from anions to cations, so they compare only between sites with like neighbours, and to about 0.03 electron. A positive imbalance makes Vzz more positive, but uneven p orbitals, which aren't counted, often outweigh it.", "The isomer shift is against a source in Pt, from the density at the nucleus by a straight line that is fitted to the measured shifts of 12 sites. It misses those by nearly a fifth of their range, so the shift isn't given as a value."]}, "run_times": {"this_property": ["r²SCAN+rVV10 single point with electric field gradients (8 atoms, 196 k-points): 25 s on 4 vCPUs (Intel Xeon).", "r²SCAN+rVV10 single point (8 atoms, 196 k-points): 17 s on 4 vCPUs (Intel Xeon).", "Together these used 2.8 vCPU-minutes."]}}